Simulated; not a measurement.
{"formula": "C14H10O2N2Cl2", "space_group": "P-1", "property": "band gap", "method": {"name": "HSE06, without phonons or spin–orbit coupling, but for the values that name the coupling", "program": "dft", "known_error": ""}, "notes": ["HSE06's band edges were sought on its k-mesh, at points where the ground state's bands lie at or near their edges, and where its own levels pointed to a narrower gap. So a place that symmetry doesn't fix is usually taken from those bands, and is only rough.", "Coordinates of k are in the reciprocal axes of the conventional cell."], "values": {"band_gap_eV": 3.99, "gap_type": "indirect", "valence_top_at": "zone-boundary point k = (0, 0, 0.5)", "conduction_bottom_at": "zone-boundary point k = (0, 0.5, −0.5)", "least_direct_gap_eV": 4.2, "least_direct_gap_at": "near k = (−0.02, 0.3, 0.35)", "band_gap_with_spin_orbit_eV": 3.99}, "structure": {"cell": {"a": 4.79, "b": 5.787, "c": 11.512, "alpha": 91.98, "beta": 84.92, "gamma": 90.97}, "sites": [["C", "2i", 0.064, 0.2986, 0.3336], ["C", "2i", 0.0783, 0.3479, 0.8093], ["C", "2i", 0.1329, 0.4955, 0.1533], ["C", "2i", 0.1452, 0.5474, 0.6268], ["C", "2i", 0.1679, 0.1749, 0.8902], ["C", "2i", 0.2065, 0.3211, 0.224], ["C", "2i", 0.2129, 0.3708, 0.6972], ["H", "2i", 0.1157, 0.1616, 0.3897], ["H", "2i", 0.2471, 0.9102, 0.0483], ["H", "2i", 0.2395, 0.5115, 0.0669], ["H", "2i", 0.2541, 0.5623, 0.5409], ["H", "2i", 0.3721, 0.2026, 0.1937], ["O", "2i", 0.4163, 0.1275, 0.8972], ["N", "2i", 0.0371, 0.9219, 0.0392], ["Cl", "2i", 0.4583, 0.1726, 0.6376]], "relaxed_in": "r²SCAN+rVV10", "starting_structure": "a measured one from the Crystallography Open Database"}, "ground_state": {"method": "r²SCAN+rVV10", "program": "dft", "energy_above_hull_meV_per_atom": 313, "band_gap_eV": 3.12, "magnetic_order": "none"}, "notes_on_the_results": {"notes": ["Spin–orbit coupling doesn't change the gap in r²SCAN on this structure, and so is taken not to change HSE06's.", "The remaining notes are on the crystal's structure and ground state.", "Its volume ends 7% smaller than in the measured structure from which it began. The calculation leaves out thermal and zero-point expansion."]}, "run_times": {"this_property": ["HSE06 single point with band energies (30 atoms, 16 k-points, bands at 6 k-points): 15 s on 16 vCPUs (AMD EPYC).", "r²SCAN single point, 2 runs (30 atoms): 5 s (32 k-points) and 13 s (128 k-points) on 16 vCPUs (AMD EPYC).", "r²SCAN single point with band energies, 3 runs (30 atoms, 32 k-points): from 6 s (bands at 15 k-points) to 12 s (bands at 133 k-points) on 16 vCPUs (AMD EPYC), summing to 28 s.", "r²SCAN+SOC single point with band energies (30 atoms, 32 k-points, with a search for the band edges over many further k-points): 20 s on 16 vCPUs (AMD EPYC).", "Together these used 22 vCPU-minutes.", "Of these, the runs added for a study of the band edges with spin–orbit coupling (methods run: r²SCAN, r²SCAN+SOC) used 18 vCPU-minutes.", "A calculation may also rest on runs that weren't added for it."]}}